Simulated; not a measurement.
{"formula": "CuBSeS", "space_group": "Cc", "property": "point defect", "of": {"defect": "N on S's site"}, "method": {"name": "DD-RSH-CAM supercell at one k-point, with the atoms held where r²SCAN left them after a search in PBEsol, and corrected for its size", "program": "VASP 6.6.1, with our DFT code for the band gap and the permittivities, and pydefect 0.10.1 for the correction", "known_error": "Four deep acceptors' levels were 0.4 to 1.2 eV deeper than measured."}, "notes": ["Charges from +1 to −1 were calculated, in a supercell of 64 atoms whose images lie 10.3 Å apart. There, at one mean-value k-point, away from Γ, VASP relaxed eight defect structures with PBEsol, and then, with r²SCAN, the best at each charge that the defect held. A relaxation stops, often at its first step in the second functional, once it is predicted to gain under 4 meV more in the first or 8 meV in the second, and that gain is counted. One that runs out of steps may have up to 50 meV left. The size correction (after Kumagai and Oba) uses a static permittivity of 9.3 to 9.8 by axis.", "The remaining notes are on the crystal's structure and ground state.", "r²SCAN puts Cu's and Ag's filled d levels too high, so such a compound's gap is typically 0.6 to 1.1 eV too narrow, and can close."], "caution": "Some of these results are doubtful; see the notes after them.", "values": {"stable_charges": null, "transition_levels": null}, "structure": {"cell": {"a": 7.272, "b": 7.272, "c": 5.846, "beta": 127.08}, "sites": [["Cu", "4a", 0, 0.137, 0], ["B", "4a", 0.0228, 0.385, 0.5011], ["Se", "4a", 0.165, 0.1479, 0.7502], ["S", "4a", 0.1161, 0.4019, 0.2516]], "relaxed_in": "r²SCAN", "starting_structure": "a calculated one from the Open Quantum Materials Database"}, "ground_state": {"method": "r²SCAN", "program": "our DFT code", "energy_above_hull_meV_per_atom": 35, "magnetic_order": "none"}, "notes_on_the_results": {"notes": ["VASP then ran DD-RSH-CAM on two of the defect's structures and on the perfect cell, with the atoms held. Those are the states that were stable in r²SCAN or might become so, and the hybrid hasn't tested any other charge. The valence-band top is the perfect cell's highest level, moved by r²SCAN's step from its k-point to the true top, and the gap of 2.7 eV is DD-RSH-CAM's by our DFT code. DD-RSH-CAM's share of exact exchange falls from 100% at short range to 12% at long range, which is the inverse of the crystal's electronic permittivity, and is half way between at 0.4 Å. In our tests DD-RSH-CAM gives Cu₂O its measured gap, but makes those of CuCl, CuBr and CuI 0.5 to 0.8 eV too wide.", "Its levels in DD-RSH-CAM aren't settled, since at a charge of 0 a carrier has a wide orbital, which in so small a cell gains up to 0.2 eV too much by exchange with itself.", "Counting from the valence-band top, the study from r²SCAN's energies, in HSE06's gap of 2.4 eV, has (0/−1) shallow, about 0.066 eV from the valence-band top by a hydrogen-like model.", "These further numbers aren't settled. By DD-RSH-CAM's own states, at 0 and −1, (0/−1) lies 0.29 eV above the valence-band top. The energy of so spread a hole depends on the cell. At its one k-point, the perfect crystal's highest filled level lies 0.23 eV below the valence-band top, and the hole gains up to 0.22 eV by exchange with itself."]}, "run_times": {"this_property": ["Our DFT code, r²SCAN DFPT permittivity and Born charges with their ground state (8 atoms, 120 k-points, further k-points of its own for the field's response): 25 s on 16 vCPUs (AMD EPYC).", "Our DFT code, RPA@r²SCAN dielectric matrix at one q-point with its ground state (8 atoms, 9 k-points, 1,107 empty bands, 150 eV screening cutoff): 44 s on 16 vCPUs (Intel Xeon).", "Our DFT code, DD-RSH-CAM single point (8 atoms, 75 k-points): 29 s on 16 vCPUs (AMD EPYC).", "Our DFT code, DD-RSH-CAM's screened stand-in single point with band energies (8 atoms, 75 k-points, bands at 2 k-points): 59 s on 16 vCPUs (AMD EPYC).", "Our DFT code, r²SCAN single point (8 atoms, 75 k-points): 12 s on 4 vCPUs (AMD EPYC).", "Our DFT code, HSE06 single point with band energies (8 atoms, 75 k-points, bands at 2 k-points): 49 s on 16 vCPUs (AMD EPYC).", "Our DFT code, r²SCAN single point with band energies (8 atoms, 150 k-points, bands at 4 k-points): 15 s on 4 vCPUs (AMD EPYC).", "Our DFT code, r²SCAN DFPT Γ-point phonons, permittivity and Born charges with their ground state (8 atoms, 120 k-points, further k-points of its own for the field's response): 44 s on 16 vCPUs (AMD EPYC).", "pydefect, finite-size charge corrections, 8 runs: 2 to 3 s each on 4 vCPUs, summing to 17 s.", "Its runs, timed or not, include those on the perfect crystal, and the semilocal search for the defect's structures."]}}